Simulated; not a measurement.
{"material": "amorphous Si₆₈Li₃₂ oxide", "family": "silicate glasses and oxynitrides", "design": {"base": "Si", "second": "Li", "second_percent": 32, "third": null, "third_percent": 0, "fourth": null, "fourth_percent": 0, "nitrogen": 0}, "nominal_atomic_percent": {"Li": 12.7, "O": 60.32, "Si": 26.98}, "method": "One cell of this glass, which learned potentials quenched from the melt and DFT then relaxed. One cell's values scatter about the glass's. Springs kept the hot anions from pairing. So fast a quench leaves more disorder than a real glass has, and the composition may really crystallise or unmix. VASP then calculated the cells in r²SCAN+rVV10 at one k-point, without spin. A cell counts as relaxed if no force is over 0.15 eV/Å. A learned potential proposes how the ions follow a strain or a field, and directions in which it slides are pinned. That can leave one cell's modulus a fifth too high. The moduli are Voigt's averages, an upper bound. Neighbours are counted within 1.32 times the cation's usual distance to its three nearest anions, and their means are over the cations. The mean bond length averages each kind of bond's median. The formation energy is from the elements' crystals and molecules, whose runs had their own cutoff and k-meshes, with no correction. The electrons' responses are plain r²SCAN's. The spectrum is of independent electrons on a finer mesh, with the empty bands raised by HSE06's shift. Tauc's line is fitted where α is 30,000 to 200,000 per cm, and no gap is given where it ends well below the cells' lowest transitions. The index is at 633 nm, from ε∞ in a finite field, with that spectrum's dispersion.", "check_against_measurements": {"summary": "Against measurements on dense films and bulk glasses of oxides and oxynitrides, this method's mean error, and its root-mean-square error in a change, were: density 1% low and 5% (45 cases); Young's modulus 18% low and 21% (29 cases); index 1% high and 3% (34 cases); dielectric constant κ 3% low and 37% (76 cases); Tauc gap 13% low and 23% (31 cases, and 1 with no value). Over amorphous materials of all sorts, they were 1% high and 2% for 50 bond lengths, and 1% high and 13% for 53 coordination numbers. No formation energy or thermal conductivity was compared.", "properties": {"density": {"bar": "met", "least_change_taken_as_resolved": "12%"}, "Young's modulus": {"bar": "missed, with an error in a change of 21% (23% among films), against a bar of 11% and 64% for predicting no change", "least_change_taken_as_resolved": "26%"}, "refractive index": {"bar": "missed, with an error in a change of 4.1% among films, against a bar of 3.5% and 19% for predicting no change", "least_change_taken_as_resolved": "7%"}, "dielectric constant κ": {"bar": "missed, with an error in a change of 37% (45% among films), against a bar of 15% and 90% for predicting no change", "least_change_taken_as_resolved": "57%"}, "Tauc gap": {"bar": "missed, with an error in a change of 23%, against a bar of 9% and 39% for predicting no change", "least_change_taken_as_resolved": "26%"}, "mean bond length": {"bar": "missed, with an error in a change of 2.7% among films, against a bar of 2% and 22% for predicting no change", "least_change_taken_as_resolved": "4%"}, "mean coordination number": {"bar": "missed, with an error in a change of 13% (15% among films), against a bar of 10% and 69% for predicting no change", "least_change_taken_as_resolved": "17%"}}}, "atoms_in_the_cell": {"Li": 14, "O": 61, "Si": 27}, "density_g_per_cm3": 2.149, "youngs_modulus_gpa": 60.484, "mean_coordination": 3.829, "mean_bond_length_angstrom": 1.723, "formation_energy_ev_per_atom": -2.847, "bulk_modulus_gpa": 36.155, "shear_modulus_gpa": 24.765, "failures": [], "structure_from_the_learned_potential": {"cubic_cell_side_angstrom": 11.244, "positions_angstrom": {"Li": [[8.739, 8.319, 0.584], [7.927, 10.841, 4.416], [8.977, 1.635, 3.05], [3.997, 7.863, 6.14], [4.354, 9.477, 8.404], [6.096, 1.197, 8.379], [7.981, 0.257, 7.522], [6.518, 10.928, 11.0], [7.749, 6.612, 2.045], [10.641, 4.634, 7.807], [9.103, 4.38, 1.858], [10.657, 1.282, 1.245], [8.565, 10.374, 2.046], [1.206, 3.161, 8.144]], "O": [[1.344, 6.33, 5.255], [10.988, 11.216, 7.544], [7.034, 6.288, 6.915], [8.237, 10.247, 0.284], [5.039, 2.703, 10.111], [1.488, 4.855, 7.437], [6.25, 4.288, 8.339], [9.612, 1.73, 6.051], [10.706, 3.049, 8.839], [0.964, 2.083, 6.455], [7.212, 1.941, 7.13], [6.627, 2.947, 2.378], [3.769, 5.836, 5.925], [10.16, 2.875, 2.288], [2.027, 4.393, 10.529], [1.196, 11.181, 9.729], [0.843, 9.604, 3.131], [4.402, 5.296, 9.938], [1.99, 10.404, 0.872], [2.495, 3.849, 5.22], [3.145, 10.863, 3.138], [0.21, 0.098, 5.009], [10.348, 7.175, 4.099], [10.204, 0.153, 2.57], [3.114, 2.469, 0.712], [8.464, 8.311, 2.502], [4.758, 10.4, 5.151], [3.064, 1.232, 5.209], [7.418, 0.439, 2.786], [9.67, 9.674, 4.366], [5.219, 10.894, 7.737], [5.671, 6.978, 4.698], [5.036, 1.297, 3.561], [8.075, 7.876, 5.154], [0.699, 8.862, 8.641], [8.508, 5.511, 9.012], [3.112, 6.28, 0.753], [6.825, 4.569, 10.835], [7.839, 5.129, 3.068], [0.479, 2.446, 11.206], [1.036, 2.294, 3.791], [7.821, 2.932, 4.643], [7.315, 10.647, 6.024], [1.237, 6.629, 2.638], [5.497, 1.087, 0.944], [3.711, 0.434, 10.47], [3.069, 8.405, 2.28], [2.993, 9.272, 9.921], [9.933, 10.183, 9.617], [8.592, 4.152, 6.839], [11.108, 4.718, 3.862], [1.332, 3.981, 1.855], [9.399, 3.94, 10.983], [8.579, 6.392, 0.348], [3.103, 8.31, 7.57], [2.162, 6.822, 9.607], [3.753, 5.996, 3.254], [5.576, 4.38, 4.391], [7.535, 0.269, 9.409], [5.853, 8.584, 6.635], [9.591, 1.296, 10.756]], "Si": [[2.79, 6.806, 2.24], [8.349, 5.179, 10.62], [10.31, 2.719, 10.324], [2.218, 5.218, 6.09], [2.942, 5.737, 10.489], [0.383, 6.247, 3.964], [1.746, 3.323, 0.459], [2.204, 8.248, 8.839], [0.235, 3.436, 2.951], [9.106, 8.194, 3.95], [6.981, 3.941, 3.64], [11.01, 0.968, 6.287], [7.575, 5.038, 7.756], [4.022, 0.301, 4.302], [1.928, 2.356, 5.139], [8.234, 2.65, 6.206], [6.718, 7.452, 5.854], [0.084, 10.348, 8.859], [6.195, 1.386, 2.448], [10.887, 10.549, 3.712], [5.615, 4.222, 9.826], [2.462, 10.647, 10.595], [4.343, 1.726, 11.219], [4.679, 5.705, 4.55], [5.841, 10.271, 6.418], [8.787, 11.137, 10.314], [2.25, 9.798, 2.364]]}}, "structure_relaxed_by_dft": {"cubic_cell_side_angstrom": 11.227, "positions_angstrom": {"Li": [[8.73, 8.312, 0.565], [7.918, 10.796, 4.404], [8.961, 1.652, 3.1], [3.993, 7.845, 6.101], [4.348, 9.428, 8.363], [6.089, 1.197, 8.366], [8.011, 0.273, 7.51], [6.466, 10.895, 10.966], [7.719, 6.622, 2.026], [10.637, 4.616, 7.786], [9.085, 4.385, 1.832], [10.607, 1.284, 1.242], [8.54, 10.36, 2.042], [1.212, 3.129, 8.155]], "O": [[1.357, 6.335, 5.258], [10.935, 11.204, 7.544], [7.021, 6.277, 6.894], [8.184, 10.224, 0.282], [5.024, 2.706, 10.084], [1.469, 4.837, 7.44], [6.239, 4.279, 8.309], [9.61, 1.733, 6.004], [10.667, 3.009, 8.81], [0.972, 2.069, 6.454], [7.216, 1.947, 7.111], [6.614, 2.97, 2.356], [3.767, 5.804, 5.938], [10.129, 2.879, 2.295], [2.014, 4.371, 10.502], [1.203, 11.165, 9.71], [0.848, 9.578, 3.123], [4.388, 5.295, 9.908], [2.006, 10.367, 0.862], [2.482, 3.844, 5.208], [3.153, 10.838, 3.128], [0.229, 0.077, 5.014], [10.319, 7.141, 4.105], [10.185, 0.155, 2.586], [3.102, 2.45, 0.709], [8.459, 8.309, 2.495], [4.785, 10.403, 5.128], [3.071, 1.23, 5.203], [7.407, 0.454, 2.784], [9.669, 9.643, 4.376], [5.187, 10.888, 7.726], [5.63, 6.98, 4.7], [5.017, 1.325, 3.533], [8.039, 7.876, 5.133], [0.689, 8.849, 8.618], [8.495, 5.504, 8.988], [3.103, 6.25, 0.752], [6.812, 4.569, 10.806], [7.832, 5.148, 3.069], [0.463, 2.429, 11.19], [1.032, 2.269, 3.784], [7.821, 2.925, 4.611], [7.323, 10.63, 6.034], [1.219, 6.602, 2.635], [5.501, 1.095, 0.929], [3.725, 0.419, 10.445], [3.071, 8.37, 2.283], [2.993, 9.243, 9.884], [9.918, 10.174, 9.632], [8.591, 4.155, 6.806], [11.111, 4.687, 3.903], [1.326, 3.968, 1.854], [9.389, 3.942, 10.964], [8.574, 6.387, 0.345], [3.08, 8.276, 7.527], [2.14, 6.805, 9.589], [3.736, 5.959, 3.257], [5.579, 4.371, 4.4], [7.511, 0.269, 9.381], [5.838, 8.583, 6.639], [9.543, 1.298, 10.758]], "Si": [[2.776, 6.771, 2.239], [8.34, 5.173, 10.595], [10.28, 2.704, 10.306], [2.209, 5.206, 6.097], [2.923, 5.72, 10.466], [0.383, 6.226, 3.977], [1.734, 3.305, 0.455], [2.19, 8.223, 8.806], [0.233, 3.424, 2.956], [9.093, 8.173, 3.947], [6.977, 3.95, 3.628], [10.999, 0.961, 6.279], [7.566, 5.029, 7.73], [4.027, 0.311, 4.284], [1.927, 2.346, 5.131], [8.235, 2.65, 6.175], [6.693, 7.45, 5.848], [0.077, 10.333, 8.852], [6.189, 1.406, 2.432], [10.88, 10.523, 3.715], [5.601, 4.224, 9.796], [2.47, 10.617, 10.564], [4.337, 1.722, 11.192], [4.662, 5.683, 4.555], [5.837, 10.269, 6.417], [8.754, 11.12, 10.304], [2.258, 9.769, 2.357]]}}, "run_times": ["melt and quench on the learned potential PET-MAD-S 1.6 (with VASP's single points, to correct its pressure), 5 runs (96 to 102 atoms): 5,143 to 7,327 s each on 4 vCPUs (AMD EPYC).", "r²SCAN+rVV10 relaxation in VASP, 6 runs (96 to 102 atoms): 245 to 696 s each on 16 vCPUs (AMD EPYC, Intel Xeon).", "r²SCAN response to a field in VASP, 4 runs (96 to 102 atoms): 446 to 2,054 s each on 16 vCPUs (AMD EPYC, Intel Xeon).", "r²SCAN response to a field in VASP (again, by damped steps, as the Born charges had missed their sum rule), 2 runs (99 to 102 atoms): 1,324 to 2,171 s each on 16 vCPUs (AMD EPYC).", "r²SCAN+rVV10 force constants in VASP, 4 runs (96 to 102 atoms): 431 to 564 s each on 16 vCPUs (AMD EPYC).", "r²SCAN+rVV10 elastic constants in VASP, 6 runs (96 to 102 atoms): 497 to 1,005 s each on 16 vCPUs (AMD EPYC, Intel Xeon).", "HSE06 levels in VASP, 4 runs (96 to 102 atoms): 65 to 155 s each on 16 vCPUs (AMD EPYC, Intel Xeon).", "r²SCAN optical spectrum in VASP, 4 runs (96 to 102 atoms): 316 to 636 s each on 16 vCPUs (AMD EPYC, Intel Xeon).", "melt and quench on the learned potential PET-MAD-S 1.6 (96 atoms): 3,851 s on 4 vCPUs (Intel Xeon)."]}